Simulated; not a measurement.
{"formula": "CdIn2S4", "space_group": "Fd-3m", "property": "spin–orbit splittings at the band edges", "method": {"name": "r²SCAN with spin–orbit coupling", "program": "dft", "known_error": "In our tests on 11 semiconductors with no atom heavier than tellurium, r²SCAN's split-off energies were typically 5% under the measured ones (in Carrier and Wei, arXiv:cond-mat/0403409), while its gaps are usually too narrow, and its spin splittings have had only one test against measurement (Sakano et al., arXiv:1205.3005)."}, "notes": ["The bands, and so the gap, were made self-consistent with spin–orbit coupling, with no atom moved.", "The crystal has an inversion, which with time reversal keeps every level twofold, so no band's spins are split.", "Coordinates of k are in the reciprocal axes of the conventional cell.", "The remaining notes are on the crystal's structure and ground state.", "The gap in r²SCAN is typically 20 to 30% too narrow, by our tests."], "caution": "The crystal's structure or ground state is in some doubt; see the notes after the results.", "structure": {"origin_choice": 2, "cell": {"a": 10.919}, "sites": [["Cd", "8a", 0.125, 0.125, 0.125], ["In", "16d", 0.5, 0.5, 0.5], ["S", "32e", 0.2595, 0.2595, 0.2595]], "relaxed_in": "r²SCAN", "starting_structure": "a measured one from the Crystallography Open Database"}, "values": {"r²SCAN_gap_without_the_coupling_eV": 1.76, "r²SCAN_gap_with_the_coupling_eV": 1.76, "valence_top_at": "near k = (0.58, 0.58, 0)", "conduction_bottom_at": "Γ", "valence_spin_splitting_meV": 0, "valence_spin_splitting_coefficient_α_eV_Å": 0, "conduction_spin_splitting_meV": 0, "conduction_spin_splitting_coefficient_α_eV_Å": 0}, "measured": ["The measured band gap is 2.35 eV, assuming a direct gap, at room temperature, by optical absorption, on a single crystal, taken here to be of the form with space group Fd-3m (Ruiz-Fuertes et al., arXiv:0711.3702, 2007).", "A measured gap includes the effects of vibrations and of spin–orbit coupling, which usually narrow it, and an optical one is lower again by the exciton's binding. Where the gap is indirect, a value that isn't said to be direct or indirect may be the lowest direct gap.", "Measured: band gap 2.2 eV (single crystal, 0 K, electrical measurements).", "Measured: band gap 2.3 eV (spinel)."], "ground_state": {"method": "r²SCAN", "program": "dft", "energy_above_hull_meV_per_atom": 0, "magnetic_order": "none"}, "notes_on_the_results": {"notes": ["Without the coupling, neither edge is a threefold level that lies clear of the other bands, so no split-off energy is given.", "The remaining notes are on the crystal's structure and ground state.", "Learned potentials relaxed some other structures of this formula and put them higher, and DFT didn't calculate them, so one may still be lower."]}, "run_times": {"this_property": ["r²SCAN+SOC single point with band energies (14 atoms, 3×3×3 k-mesh, with a search for the band edges over many further k-points): 8 s on 16 vCPUs (AMD EPYC)."]}}